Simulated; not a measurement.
{"formula": "La2Pd2Zn", "space_group": "P4/mbm", "property": "orbital make-up of the electronic states", "method": {"name": "r²SCAN, with Löwdin's projections of the states", "program": "our DFT code", "known_error": "In our tests on 61 crystals, our DFT code and VASP agreed within 0.05 eV on a centre and 1 point on a share nine times in ten, but another choice of orbitals often changes a share by 10 to 60% of itself, and typically moves a centre by 0.1 eV, or by 0.3 for an early metal's d and 0.7 for a metal's p."}, "notes": ["Our DFT code projects the states on free atoms' orbitals, made orthogonal by Löwdin's method, and our own script averages over energy, so counts and shares are approximate.", "A shell's centre is the mean energy of the middle 80% of its filled states, over all its element's atoms, and its marks are the means around their 10% and 90% points. Its count includes its share of the bonds, so a formally empty shell has one too.", "In our tests against measurement (in arXiv:1505.05245 and arXiv:2007.11150), r²SCAN put the d states of Zn and Cd 1.6 to 3.2 eV too high.", "Energies are from the Fermi level, and states are counted down to −12 eV, or −17 for La 5d and Zn 3d. A shell may have gaps between its marks, so its centre is a mean and needn't be a level. Weight in a distant band can pull a mark far out, and the centre too.", "Densities of states are of both spins, and are converged to about 5%, except beside narrow peaks and in dips. Those at the Fermi level are averaged over about 0.1 eV, so beside a steep edge they take in its tail.", "The rest of the states lies in shells that aren't named, such as most elements' outer s, or in no orbital, as between the atoms. Most metals' empty p shells aren't projected on, so their neighbours' counts and shares take in part of that weight.", "The d shell of La is wide enough to take in part of the neighbours' states, so its weight in the filled states and at the Fermi level can be too high.", "The f shell of La is empty in the free atom, so its count is mixed in from other states, and its weight in the filled states and at the Fermi level depends much on the projection."], "values": {"filled_shells": {"La 5d": {"electrons_per_atom": 2.3, "centre_eV": -2.19, "lower_mark_eV": -4.5, "upper_mark_eV": -0.2}, "La 4f": {"electrons_per_atom": 0.2, "centre_eV": -2.19, "lower_mark_eV": -4.1, "upper_mark_eV": -0.2}, "Pd 4d": {"electrons_per_atom": 9.2, "centre_eV": -3.42, "lower_mark_eV": -4.3, "upper_mark_eV": -2.5}, "Zn 3d": {"electrons_per_atom": 10.0, "centre_eV": -7.05, "lower_mark_eV": -7.1, "upper_mark_eV": -7.0}}, "states_at_the_fermi_level_per_eV_per_atom": 0.57, "mean_states_per_eV_per_atom_in_ranges_from_the_fermi_level": {"−1.5 to 0 eV": 0.51, "−0.3 to 0 eV": 0.6, "0 to 0.3 eV": 0.61, "0 to 1.5 eV": 0.78}, "shares_at_the_fermi_level_percent": {"La 5d": 61, "La 4f": 6, "Pd 4d": 6, "the rest": 26}, "states_at_the_fermi_level_per_eV_per_atom_of_its_element": {"La 5d": 0.88, "La 4f": 0.09, "Pd 4d": 0.087, "Zn 3d": 0.005}}, "structure": {"cell": {"a": 7.692, "c": 4.01}, "sites": [["La", "4g", 0.1784, 0.6784, 0], ["Pd", "4h", 0.3711, 0.8711, 0.5], ["Zn", "2b", 0, 0, 0.5]], "relaxed_in": "r²SCAN", "starting_structure": "a calculated one from the Open Quantum Materials Database"}, "ground_state": {"method": "r²SCAN", "program": "our DFT code", "energy_above_hull_meV_per_atom": 42, "magnetic_order": "none"}, "notes_on_the_results": {"notes": ["Within 1.5 eV of the Fermi level the density of states, per eV and atom and averaged over about 0.1 eV, is highest (1.07) at +1.45 eV. Within 1.5 eV of the Fermi level it is lowest (0.24) at the lower end of that range."]}, "run_times": {"this_property": ["Our DFT code, r²SCAN single point with density of states (10 atoms, 225 k-points, 1,296-point k-mesh for the density of states): 21 s on 16 vCPUs (AMD EPYC)."]}}